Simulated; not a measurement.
{"formula": "VBO3", "space_group": "R-3c", "property": "relaxed structure and ground state", "method": {"name": "MS2", "program": "VASP 6.6.1", "in_general": "The crystal is relaxed with density functional theory in VASP, a plane-wave PAW code, using MS2, a meta-GGA functional, with spin. DFT starts from a learned potential's guess (PET-MAD or PET-OMat) where that lies near the starting structure, and from the starting structure too where the guess goes far. A few collinear magnetic orders are tried wherever a moment survives, and the relaxation keeps the starting symmetry unless such an order lowers it. All this is at 0 K, for perfectly ordered crystals, without zero-point energy, spin–orbit coupling, a Hubbard U or long-range dispersion forces. VASP gives the energies, forces and stresses, and our own optimiser moves the atoms and the cell, with the stress corrected for the finite cutoff. In our tests, runs on one structure settled in states up to 0.17 eV per atom apart, and volumes were up to 8% too small."}, "structure": {"cell": {"a": 4.633, "c": 14.473}, "sites": [["V", "6b", 0, 0, 0], ["B", "6a", 0, 0, 0.25], ["O", "18e", 0.2972, 0, 0.25]], "relaxed_in": "MS2", "starting_structure": "a measured one from the Crystallography Open Database", "before_relaxation": {"space_group": "R-3c", "cell": {"a": 4.62, "c": 14.509}, "sites": [["V", "6b", 0, 0, 0], ["B", "6a", 0, 0, 0.25], ["O", "18e", 0.3003, 0, 0.25]]}}, "values": {"volume_Å3_per_atom": 8.97, "density_g_per_cm3": 4.06, "formation_energy_eV_per_atom": -2.544, "band_gap_eV": 0.97, "least_direct_gap_eV": 1.02, "magnetic_order": "ferromagnetic", "net_spin_moment_μB_per_formula_unit": 2.0, "largest_atomic_spin_moment_μB": 1.58}, "measured": ["Measured at an unlisted temperature: a = 4.620 Å and c = 14.509 Å (Huppertz and Haberer, Zeitschrift für Naturforschung B 63, 713, 2008; COD 7209472). That crystal was made under high pressure. The relaxed volume is 0.3% larger. In the measured cell, the relaxed fractional coordinates put every atom within 0.02 Å of its measured place."], "notes_on_the_results": {"notes": ["Relaxed VBO₃: space group R-3c, 10 atoms in the primitive cell, 8.97 Å³ per atom, 4.06 g/cm³", "Neighbours: V has 6 O at 2.03 Å [VO₆ octahedron]. B has 3 O at 1.38 Å. O has 1 B at 1.38 Å and 2 V at 2.03 Å. The shortest V–V distance is 3.60 Å.", "Formation energy: −2.544 eV per atom, from bcc V (space group Im-3m), α-rhombohedral B (space group R-3m) and O₂ molecules.", "Magnetism: ferromagnetic, with a net moment of 2.00 μB per formula unit (μ₀M = 0.520 T). The moments within atomic spheres, whose radii are about 0.4 of each atom's shortest bond and so grow with it, are V 1.58 μB.", "This is the lowest state found from eight collinear starts. On the structure relaxed from parallel spins, rougher runs with fewer k-points give the states these energies in meV per V, by the share of V–V pairs that are opposed: parallel, 0; 1/3 at 3.60 Å and 2/3 at 5.52 Å, +1.6; half at 3.60 Å and 1/3 at 5.52 Å, +4.5; 2/3 at 3.60 Å and 2/3 at 5.52 Å, +4.5; all at 3.60 Å and none at 5.52 Å, +12.8. With each relaxed and with the full k-points, the best other state lies 3.7 meV per V higher. The list leaves out further states, from +5.3 up.", "Band gap (MS2): 0.97 eV, indirect, from a point near k = (0, 0.28, 0.67) to Γ. Both edges belong to the majority spin. The least direct gap within one spin is 1.02 eV, at Γ. Here k is in the reciprocal axes of the conventional cell."]}, "run_times": {"this_calculation": ["The learned potential PET-OMat, first guess at the structure, which DFT may not use (10 atoms): 8 s on 4 vCPUs (AMD EPYC).", "VASP, MS2 single point, 12 runs: from 2.1 min (10 atoms, 108 k-points, light settings) to 17 min (20 atoms, 54 k-points, spin-polarised, light settings) on 4 vCPUs, summing to 78 min.", "VASP, MS2 single point, 2 runs (spin-polarised): 13 min (20 atoms, 128 k-points) and 17 min (40 atoms, 32 k-points, light settings) on 16 vCPUs (AMD EPYC).", "The learned potential PET-OMat, finite-difference Hessian to precondition DFT's relaxation, 3 runs: from 8 s (10 atoms) to 11 s (20 atoms) on 4 vCPUs (AMD EPYC), summing to 27 s.", "VASP, MS2 relaxation, 3 runs (spin-polarised, 3 steps): from 3.5 min (10 atoms, 4×4×4 k-mesh) to 18 min (20 atoms, 128 k-points) on 16 vCPUs, summing to 25 min.", "VASP, MS2 single point with band energies (10 atoms, 256 k-points, bands at 187 k-points, spin-polarised): 8.2 min on 16 vCPUs (AMD EPYC).", "Together these used 22 vCPU-hours."]}}